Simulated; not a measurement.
{"material": "amorphous Ge₂₆Si₇Te₆₇", "family": "selector and phase-change alloys", "design": {"base": "Te", "second": "Ge", "second_percent": 26, "third": "Si", "third_percent": 7, "fourth": null, "fourth_percent": 0}, "nominal_atomic_percent": {"Ge": 26.0, "Si": 7.0, "Te": 67.0}, "method": "One cell of this glass, which learned potentials quenched from the melt and DFT then relaxed. One cell's values scatter about the glass's. The melts were cooled under a load, which was chosen to bring six trial glasses near their measured densities. So fast a quench leaves more disorder than a real glass has, and the composition may really crystallise or unmix. VASP then calculated the cells in r²SCAN+rVV10 at one k-point, without spin. A learned potential proposes how the ions follow a strain or a field, and directions in which it slides are pinned. That can leave one cell's modulus a fifth too high. The moduli are Voigt's averages, an upper bound. Neighbours are counted within 0.4 Å of the sum of their covalent radii but not across four-membered rings, and their means are over the atoms. The mean bond length averages each kind of bond's median. The formation energy is from the elements' crystals and molecules, with no correction. The electrons' responses are plain r²SCAN's. The spectrum is of independent electrons on a finer mesh, with the empty bands raised by HSE06's shift. Tauc's line is fitted where α is 100,000 to 400,000 per cm. The index is at 1550 nm, from that spectrum alone. The index leaves out the defects' absorption, below the Tauc gap or under 0.25 eV in r²SCAN. A nearly gapless cell's index can be a fifth from the others'.", "check_against_measurements": {"summary": "Against measurements on chalcogenide films and glasses, this method's mean error, and its root-mean-square error in a change, were: density 3% low and 4% (32 cases, and 1 with no value); Young's modulus 14% low and 20% (32 cases); index 7% high and 11% (18 cases); dielectric constant κ 4% high and 24% (8 cases, and 2 with no value); Tauc gap 22% low and 29% (27 cases). Over amorphous materials of all sorts, they were 1% high and 2% for 50 bond lengths, and 1% high and 13% for 53 coordination numbers. Between like materials the Tauc gap did no better than predicting no change. There were too few cases to judge dielectric constant κ. No formation energy or thermal conductivity was compared.", "properties": {"density": {"bar": "met", "least_change_taken_as_resolved": "10%"}, "Young's modulus": {"bar": "missed, with an error in a change of 20%, against a bar of 13% and 44% for predicting no change", "least_change_taken_as_resolved": "22%"}, "refractive index": {"bar": "missed, with an error in a change of 11%, against a bar of 3.5% and 22% for predicting no change", "least_change_taken_as_resolved": "13%"}, "mean bond length": {"bar": "missed, with an error in a change of 2.7% among films, against a bar of 2% and 22% for predicting no change", "least_change_taken_as_resolved": "4%"}, "mean coordination number": {"bar": "missed, with an error in a change of 13% (15% among films), against a bar of 10% and 69% for predicting no change", "least_change_taken_as_resolved": "17%"}}, "failed": {"Tauc gap, between like materials": "an error in a change of 29%, against a bar of 9% and 24% for predicting no change"}}, "atoms_in_the_cell": {"Ge": 26, "Si": 7, "Te": 67}, "density_g_per_cm3": 5.267, "youngs_modulus_gpa": 24.578, "mean_coordination": 2.62, "mean_bond_length_angstrom": 2.652, "formation_energy_ev_per_atom": 0.055, "refractive_index": 4.272, "tauc_gap_ev": 0.515, "bulk_modulus_gpa": 17.943, "shear_modulus_gpa": 9.663, "hse06_gap_between_levels_at_gamma_ev": 0.327, "failures": ["It gave no response to a field. Its gap in r²SCAN is under 0.25 eV, which is too narrow for a finite field."], "structure_from_the_learned_potential": {"cubic_cell_side_angstrom": 14.885, "positions_angstrom": {"Ge": [[3.294, 13.277, 6.023], [5.121, 13.869, 9.8], [12.951, 0.77, 7.818], [4.47, 1.575, 7.177], [0.218, 8.315, 2.655], [13.147, 8.563, 13.902], [13.464, 11.954, 2.88], [4.761, 4.632, 0.072], [5.029, 1.273, 0.264], [13.896, 6.184, 13.392], [13.707, 5.753, 6.274], [5.338, 6.44, 11.658], [13.587, 12.61, 13.072], [9.502, 10.598, 8.12], [3.951, 3.752, 3.664], [6.481, 12.589, 0.91], [10.765, 6.284, 4.719], [8.596, 5.162, 1.437], [1.81, 9.78, 4.86], [4.77, 2.764, 10.872], [6.816, 8.435, 0.894], [4.9, 13.844, 12.239], [4.542, 5.049, 7.811], [9.528, 8.252, 3.938], [1.878, 7.527, 13.413], [10.314, 10.572, 4.216]], "Si": [[4.9, 0.416, 3.663], [11.227, 8.32, 10.611], [12.71, 2.967, 0.021], [12.846, 0.36, 1.658], [4.914, 9.88, 13.097], [11.44, 0.134, 11.306], [13.666, 0.925, 11.453]], "Te": [[7.348, 10.01, 13.578], [14.862, 14.237, 6.592], [9.247, 1.112, 6.234], [14.682, 11.664, 7.44], [4.123, 13.916, 1.668], [5.938, 5.888, 2.149], [12.756, 10.369, 5.035], [11.349, 6.179, 7.274], [11.927, 2.15, 5.799], [10.774, 9.086, 12.981], [4.578, 8.76, 10.835], [2.778, 1.461, 4.602], [6.688, 3.386, 13.637], [8.404, 13.865, 2.351], [11.918, 10.108, 8.968], [7.037, 7.95, 4.551], [14.47, 13.629, 0.465], [0.095, 13.696, 11.188], [0.845, 6.394, 0.782], [6.604, 1.919, 2.663], [5.856, 14.164, 5.676], [10.576, 3.518, 9.594], [2.874, 14.265, 8.585], [11.177, 14.16, 8.954], [13.966, 2.561, 2.184], [11.65, 5.182, 14.514], [0.823, 7.085, 7.331], [14.742, 10.257, 12.729], [14.587, 2.417, 13.268], [9.34, 4.32, 3.876], [8.844, 7.577, 10.304], [14.187, 2.363, 9.466], [4.217, 7.637, 7.386], [4.118, 10.757, 5.986], [0.157, 8.616, 9.66], [12.936, 9.433, 1.504], [7.108, 14.131, 13.606], [6.402, 5.128, 9.664], [14.731, 3.338, 6.139], [1.875, 5.283, 4.701], [9.96, 11.589, 1.812], [1.089, 12.424, 3.68], [2.822, 3.388, 8.801], [3.291, 5.184, 12.747], [8.586, 3.363, 7.65], [8.434, 11.846, 10.156], [6.295, 10.114, 2.943], [6.014, 11.659, 8.825], [11.021, 12.929, 12.693], [3.926, 8.458, 0.026], [5.832, 3.89, 5.898], [9.487, 7.782, 1.391], [8.222, 8.366, 7.748], [3.638, 7.482, 4.648], [10.921, 1.216, 0.263], [2.969, 3.004, 1.032], [3.449, 11.916, 13.18], [12.873, 6.446, 10.572], [2.257, 10.417, 2.102], [1.885, 10.854, 9.172], [6.497, 1.123, 9.391], [13.178, 6.155, 3.727], [8.984, 11.983, 5.957], [7.389, 6.147, 13.265], [12.206, 14.141, 3.794], [9.823, 2.02, 11.796], [3.324, 0.957, 12.593]]}}, "structure_relaxed_by_dft": {"cubic_cell_side_angstrom": 14.966, "positions_angstrom": {"Ge": [[3.463, 13.172, 5.876], [5.106, 13.811, 9.9], [12.979, 0.799, 7.812], [4.594, 1.407, 7.311], [0.249, 8.418, 2.742], [13.177, 8.664, 13.999], [13.678, 11.981, 3.03], [4.828, 4.656, 0.022], [5.004, 1.302, 0.285], [13.95, 6.291, 13.41], [13.693, 5.848, 6.329], [5.234, 6.417, 11.687], [13.739, 12.704, 13.051], [9.625, 10.756, 8.277], [3.889, 3.725, 3.769], [6.509, 12.669, 0.975], [10.729, 6.309, 4.768], [8.802, 5.301, 1.296], [2.02, 9.677, 4.808], [4.775, 2.696, 10.948], [7.131, 8.68, 1.155], [4.822, 13.807, 12.346], [4.541, 5.003, 7.696], [9.534, 8.368, 4.122], [1.651, 7.411, 13.639], [10.365, 10.707, 4.297]], "Si": [[5.057, 0.428, 3.701], [11.271, 8.423, 10.692], [12.822, 3.002, 14.9], [13.035, 0.318, 1.563], [4.7, 9.806, 13.376], [11.516, 0.165, 11.353], [13.72, 0.999, 11.455]], "Te": [[7.204, 9.704, 13.688], [14.904, 14.364, 6.606], [9.206, 1.202, 6.135], [14.86, 11.773, 7.48], [4.196, 14.011, 1.725], [6.158, 6.251, 1.961], [12.842, 10.483, 5.096], [11.303, 6.091, 7.313], [11.874, 2.149, 5.801], [10.792, 9.204, 13.048], [4.364, 8.786, 11.072], [2.927, 1.428, 4.736], [6.711, 3.323, 13.628], [8.493, 13.971, 2.262], [12.05, 10.169, 9.025], [6.986, 8.084, 4.575], [14.65, 13.64, 0.414], [0.128, 13.886, 11.168], [0.783, 6.355, 1.014], [6.643, 2.029, 2.657], [6.026, 14.078, 5.591], [10.468, 3.52, 9.622], [2.987, 14.334, 8.439], [11.208, 14.307, 8.981], [14.058, 2.563, 2.117], [11.711, 5.213, 14.544], [0.808, 7.058, 7.431], [14.826, 10.315, 12.819], [14.668, 2.592, 13.195], [9.435, 4.327, 3.726], [8.922, 7.556, 10.283], [14.189, 2.429, 9.457], [4.131, 7.589, 7.382], [4.31, 10.695, 5.954], [0.229, 8.742, 9.695], [13.036, 9.56, 1.539], [7.071, 14.08, 13.634], [6.313, 5.181, 9.659], [14.774, 3.458, 6.134], [1.801, 5.193, 4.775], [10.02, 11.685, 1.836], [1.183, 12.594, 3.713], [2.879, 3.241, 8.685], [3.214, 5.129, 12.879], [8.391, 3.274, 7.767], [8.484, 12.012, 10.287], [6.276, 10.346, 2.975], [6.082, 11.633, 8.935], [11.161, 12.95, 12.641], [3.687, 8.362, 0.196], [5.99, 4.21, 5.659], [9.694, 7.915, 1.493], [8.255, 8.586, 7.815], [3.686, 7.416, 4.611], [11.107, 1.161, 0.133], [2.995, 3.066, 1.089], [3.386, 11.947, 13.48], [12.995, 6.583, 10.718], [2.28, 10.508, 2.091], [1.921, 11.031, 9.311], [6.567, 0.964, 9.673], [13.154, 6.303, 3.782], [9.167, 12.165, 6.088], [7.364, 6.066, 13.218], [12.35, 14.153, 3.706], [9.884, 2.046, 11.878], [3.311, 0.912, 12.769]]}}, "run_times": ["melt and quench on a learned NEP in LAMMPS, and an anneal on PET-MAD-S 1.6, 6 runs (100 atoms): 783 to 1,145 s each on 4 vCPUs (AMD EPYC, Intel Xeon).", "r²SCAN+rVV10 relaxation in VASP, 6 runs (100 atoms): 620 to 1,574 s each on 16 vCPUs (AMD EPYC, Intel Xeon).", "r²SCAN response to a field in VASP, 2 runs (100 atoms): 1,472 to 2,142 s each on 16 vCPUs (AMD EPYC, Intel Xeon).", "r²SCAN+rVV10 force constants in VASP, 2 runs (100 atoms): 478 to 534 s each on 16 vCPUs (AMD EPYC).", "r²SCAN+rVV10 elastic constants in VASP, 6 runs (100 atoms): 1,007 to 1,399 s each on 16 vCPUs (AMD EPYC, Intel Xeon).", "HSE06 levels in VASP, 4 runs (100 atoms): 198 to 309 s each on 16 vCPUs (AMD EPYC, Intel Xeon).", "r²SCAN optical spectrum in VASP, 4 runs (100 atoms): 424 to 937 s each on 16 vCPUs (AMD EPYC, Intel Xeon).", "r²SCAN response to a field in VASP, with no result, 2 runs: 73 to 139 s each on 16 vCPUs (AMD EPYC, Intel Xeon)."]}